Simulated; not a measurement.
{"formula": "Ti5Rh4In", "space_group": "P4/mmm", "property": "relaxed structure and formation energy", "method": {"name": "r²SCAN", "program": "dft", "known_error": "On alloys and other crystals with few anions or none in our tests, it missed measured formation enthalpies by 0.05 eV per atom and volumes by 1.5% on average. Its competing phases and elements may have used any of our builds. Put on one zero, their energies agreed within 0.13 meV per atom in nine of ten, but about one magnetic run in fifty ended in another state."}, "notes": ["A learned potential took the relaxation's first steps, and DFT finished it. No distortion of lower symmetry was looked for, except any that an order of spins or orbitals brings, so the crystal may be unstable against one.", "The hull is built from a list of measured and predicted phases of these elements, in the same method. Most of those were relaxed by a learned potential and then loosely by DFT, which in a few left the potential's cell as it was.", "In our tests the cohesive energies of 22 transition metals missed by 0.4 eV per atom on average, and a compound carries its elements' errors in proportion.", "The states at the Fermi level are averaged over about 0.1 eV.", "A label such as Ti1 counts that element's sites, in the structure's order.", "The formation energy is relative to ω-Ti (lower in r²SCAN than its usual form), fcc Rh and tetragonal In.", "Our list of phases has no other structure of this formula, so none was compared.", "r²SCAN can give a metal moments that are too large, or that the real one lacks, and can choose the wrong order."], "caution": "Some of these results are doubtful; see the notes after them.", "structure": {"cell": {"a": 2.949, "c": 18.061}, "sites": [["Ti", "1a", 0, 0, 0], ["Ti", "2g", 0, 0, 0.1883], ["Ti", "2g", 0, 0, 0.3757], ["Rh", "2h", 0.5, 0.5, 0.1], ["Rh", "2h", 0.5, 0.5, 0.2767], ["In", "1d", 0.5, 0.5, 0.5]], "relaxed_in": "r²SCAN", "before_relaxation": {"source": "a calculated one from the Alexandria database", "space_group": "P4/mmm", "cell": {"a": 2.975, "c": 17.911}, "sites": [["Ti", "1a", 0, 0, 0], ["Ti", "2g", 0, 0, 0.1893], ["Ti", "2g", 0, 0, 0.3771], ["Rh", "2h", 0.5, 0.5, 0.0984], ["Rh", "2h", 0.5, 0.5, 0.2806], ["In", "1d", 0.5, 0.5, 0.5]]}}, "values": {"formation_energy_eV_per_atom": -0.69, "energy_above_hull_meV_per_atom": 28, "cohesive_energy_eV_per_atom": 5.45, "band_gap_eV": 0.0, "states_at_fermi_level_per_eV_per_atom": 0.79, "unenhanced_sommerfeld_coefficient_mJ_per_K2_per_mol_of_atoms": 1.86, "density_g_per_cm3": 8.1, "volume_Å3_per_atom": 15.71, "magnetic_order": "antiferromagnetic", "kind_of_order_is_decided_in_this_method": false, "net_moment_μB_per_formula_unit": 0.0, "dimensions_of_bonding": 3, "is_polar": false, "nearest_neighbours_Å": {"Ti–Rh": 2.63, "In–In": 2.95}, "neighbours": {"Ti1": "8 Rh at 2.76 Å and 6 Ti (4 at 2.95 and 2 at 3.40 Å)", "Ti2": "8 Rh at 2.63 Å and 6 Ti (4 at 2.95, 1 at 3.39 and 1 at 3.40 Å)", "Ti3": "4 Rh at 2.75 Å, 5 Ti (4 at 2.95 and 1 at 3.39 Å) and 4 In at 3.06 Å", "Rh1": "8 Ti (4 at 2.63 and 4 at 2.76 Å) and 4 Rh at 2.95 Å", "Rh2": "8 Ti (4 at 2.63 and 4 at 2.75 Å) and 4 Rh at 2.95 Å", "In": "4 In at 2.95 Å and 8 Ti at 3.06 Å [cuboctahedron]"}, "lowest_mixture_of_other_formulas": [{"formula": "Ti2Rh", "space_group": "I4/mmm", "share_of_atoms": 0.45, "formation_energy_eV_per_atom": -0.667, "structure_is_from": "the Materials Project"}, {"formula": "Ti2Rh3In2", "space_group": "R-3m", "share_of_atoms": 0.35, "formation_energy_eV_per_atom": -0.731, "structure_is_from": "Alexandria"}, {"formula": "TiRh", "space_group": "Cmcm", "share_of_atoms": 0.2, "formation_energy_eV_per_atom": -0.814, "structure_is_by_analogy": true}], "energy_above_that_mixture_meV_per_atom": 28}, "notes_on_the_results": {"notes": ["The magnetic order is undecided, since the lowest states are too close to rank with confidence."]}, "run_times": {"relaxation_and_ground_state": ["The learned potential PET-MAD, first guess at the structure, which DFT may not use (10 atoms): 11 s on 4 vCPUs (AMD EPYC).", "r²SCAN single point, 9 runs (10 atoms): from 11 s (196 k-points, light settings) to 26 s (196 k-points, spin-polarised, light settings) on 4 vCPUs, summing to 2.8 min.", "r²SCAN single point, 8 runs (spin-polarised): from 12 s (20 atoms, 144 k-points, light settings) to 72 s (40 atoms, 64 k-points, light settings) on 16 vCPUs (AMD EPYC), summing to 3.2 min.", "r²SCAN relaxation, 3 runs (spin-polarised): from 21 s (10 atoms, 242 k-points, 5 steps) to 22 s (10 atoms, 324 k-points, 6 steps) on 16 vCPUs (AMD EPYC), summing to 64 s.", "r²SCAN single point, 4 runs (20 atoms, spin-polarised, light settings): from 36 s (121 k-points) to 2.8 min (98 k-points) on 16 vCPUs (AMD EPYC), summing to 6.3 min.", "r²SCAN single point, 2 runs (20 atoms, 98 k-points, spin-polarised, light settings): 83 to 84 s each on 4 vCPUs (AMD EPYC).", "r²SCAN single point with band energies (20 atoms, 288 k-points, bands at 113 k-points, spin-polarised): 51 s on 16 vCPUs (AMD EPYC).", "Together these used 3.4 vCPU-hours."]}}